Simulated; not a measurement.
{"material": "amorphous Y₀.₆Si₀.₄O₁.₇ on 4H-SiC", "family": "amorphous insulators on GaN and silicon carbide", "design": {"channel": "4H-SiC", "host": "Y", "guest": "Si", "share": 0.4, "nitrogen": 0}, "what": "one cell of amorphous Y₀.₆Si₀.₄O₁.₇", "formula": "Y24O68Si16", "method": "Quenched from the melt with the learned potential PET-MAD, which also gave the vibrations, and relaxed with its cell in r²SCAN (our DFT code). The gap with vibrations is from one snapshot, so its difference from the gap at rest is noisy. A gap is at Γ. It passes over one filled level for every 20 anions, and up to as many empty ones that are spread over fewer than ten atoms. The optical permittivity is from r²SCAN in VASP.", "check_against_measurements": {"summary": "Barriers for holes were compared with 18 photoemission values from three groups, mostly of simple oxides on GaN. A change of insulator within one group's values was 0.63 eV off, against 1.03 eV for predicting no change, but among the metal oxides alone it was hardly better than predicting no change. Barriers for electrons failed the same check (1.6 eV off, no better than no change), and oxynitrides, the interface's own dipole and the other properties are unchecked.", "properties": {"barrier for holes": {"bar": "missed, with an error in a change of 0.63 eV, where 0.5 was allowed and predicting no change gives 1.03", "least_change_taken_as_resolved": "0.65 eV"}}, "failed": {"barrier for electrons": "an error in a change of 1.63 eV, against a bar of 0.50 and 1.60 for predicting no change"}}, "known_limit": "Against 12 measured cases on GaN and SiC, ten of this method's conduction edges were within about 0.8 eV, as often high as low. MgO's was about 3 eV too low, and that of an oxide of Al and Ti 1.5 eV too high. So a change in the barrier for electrons between insulators was no better than predicting none.", "caveats": ["By our own rule, a cell is partly crystallised if its cations' strongest Bragg peak is over half a perfect crystal's. Glassy ones have 0.15 to 0.4 of it, and some lie between.", "The hybrid's gaps of these glasses can miss those of real films by about 2 eV either way. Silica's is 9.9 eV against a measured 8.9 (Afanas'ev and Stesmans, 2000), and MgO's barriers on GaN are 2.3 eV for holes and 0.1 for electrons, against a measured 1.2 and 2.8 (Supardan and colleagues, 2019)."], "quench_ps": 14.1, "partly_crystallised": false, "density_g_cm3": 4.145, "optical_permittivity_zz": 3.163, "gap_ev": {"r2scan": 4.616, "hse06": 5.702, "dielectric_dependent_pbe0": 7.075, "dielectric_dependent_pbe0_with_vibrations": 6.759}, "cations": {"Si": {"anions_around": 4.0, "median_bond_angstrom": 1.63}, "Y": {"anions_around": 7.125, "median_bond_angstrom": 2.346}}, "largest_force_left_ev_angstrom": 0.038, "structure_from_learned_potential": {"lattice_angstrom": [[11.405, 0.0, 0.0], [0.0, 11.405, 0.0], [0.0, 0.0, 11.405]], "sites_fractional": [["Si", 0.8295, 0.277, 0.1592], ["O", 0.443, 0.8926, 0.7978], ["O", 0.2136, 0.2677, 0.0343], ["Si", 0.6675, 0.0541, 0.8871], ["Y", 0.0727, 0.1636, 0.181], ["O", 0.258, 0.1064, 0.2188], ["O", 0.9501, 0.2906, 0.0828], ["Y", 0.5587, 0.3905, 0.0763], ["O", 0.3881, 0.8041, 0.3547], ["O", 0.0468, 0.72, 0.9493], ["O", 0.7641, 0.6009, 0.3162], ["O", 0.8184, 0.2698, 0.6955], ["O", 0.6549, 0.5514, 0.0294], ["O", 0.2015, 0.1225, 0.4514], ["Y", 0.8514, 0.0177, 0.3982], ["Si", 0.079, 0.1566, 0.5149], ["Y", 0.3938, 0.5262, 0.3294], ["O", 0.1746, 0.5182, 0.8302], ["Si", 0.1976, 0.8194, 0.6392], ["Y", 0.3156, 0.2425, 0.3475], ["O", 0.0009, 0.4598, 0.404], ["Si", 0.3203, 0.8832, 0.8688], ["Y", 0.4423, 0.2855, 0.8191], ["Y", 0.3876, 0.0042, 0.6173], ["O", 0.8359, 0.6968, 0.7401], ["O", 0.9485, 0.6317, 0.1377], ["O", 0.0207, 0.486, 0.6597], ["Y", 0.911, 0.3753, 0.5597], ["O", 0.1355, 0.3145, 0.2814], ["O", 0.9841, 0.9757, 0.8015], ["O", 0.8166, 0.7138, 0.9669], ["O", 0.1863, 0.4865, 0.0669], ["Y", 0.1613, 0.1006, 0.8082], ["Si", 0.4226, 0.7825, 0.2163], ["O", 0.5528, 0.6321, 0.7767], ["Y", 0.0648, 0.3869, 0.945], ["O", 0.6364, 0.3777, 0.8243], ["O", 0.3325, 0.1556, 0.7272], ["O", 0.1224, 0.8073, 0.2401], ["Y", 0.5533, 0.5193, 0.618], ["Si", 0.9371, 0.6441, 0.9977], ["O", 0.9003, 0.8397, 0.2953], ["Si", 0.9795, 0.9527, 0.6618], ["Y", 0.874, 0.9096, 0.9529], ["Y", 0.729, 0.5562, 0.8573], ["Y", 0.9639, 0.6445, 0.3387], ["O", 0.1211, 0.2791, 0.8053], ["Si", 0.713, 0.4684, 0.3112], ["O", 0.6509, 0.9699, 0.3495], ["O", 0.1561, 0.5669, 0.2878], ["Y", 0.1934, 0.4044, 0.6681], ["Y", 0.7224, 0.7034, 0.1412], ["Si", 0.598, 0.3002, 0.4746], ["O", 0.5831, 0.4674, 0.2558], ["Y", 0.6079, 0.8154, 0.7261], ["O", 0.2288, 0.6882, 0.6769], ["O", 0.9505, 0.1684, 0.4561], ["O", 0.0472, 0.0071, 0.3133], ["O", 0.2334, 0.9085, 0.7491], ["O", 0.0745, 0.0581, 0.6232], ["O", 0.3704, 0.8976, 0.155], ["O", 0.3661, 0.3779, 0.1879], ["O", 0.09, 0.2848, 0.5691], ["O", 0.383, 0.4429, 0.9651], ["O", 0.699, 0.3996, 0.4421], ["O", 0.8132, 0.3891, 0.2476], ["O", 0.8489, 0.1497, 0.2285], ["O", 0.6398, 0.1718, 0.432], ["O", 0.0032, 0.9598, 0.0979], ["O", 0.3901, 0.446, 0.7085], ["Y", 0.2519, 0.9489, 0.3377], ["O", 0.6805, 0.7103, 0.5711], ["O", 0.7119, 0.936, 0.8218], ["Y", 0.6895, 0.057, 0.135], ["Y", 0.351, 0.5917, 0.8365], ["O", 0.4712, 0.3392, 0.4314], ["O", 0.2549, 0.8854, 0.5301], ["O", 0.4609, 0.2393, 0.9959], ["O", 0.5657, 0.0299, 0.9833], ["O", 0.8696, 0.9536, 0.5769], ["O", 0.5226, 0.1215, 0.2318], ["O", 0.2981, 0.7586, 0.9318], ["O", 0.5354, 0.8994, 0.575], ["O", 0.7844, 0.0861, 0.9619], ["O", 0.2778, 0.9999, 0.9391], ["O", 0.4279, 0.0667, 0.4284], ["Si", 0.0117, 0.8981, 0.2258], ["Y", 0.3922, 0.0816, 0.0753], ["O", 0.5626, 0.7608, 0.2247], ["O", 0.6247, 0.1561, 0.79], ["O", 0.7547, 0.8868, 0.1034], ["O", 0.3634, 0.6584, 0.1761], ["Si", 0.8024, 0.6464, 0.6101], ["O", 0.7042, 0.2659, 0.0954], ["Si", 0.5545, 0.0751, 0.3624], ["Si", 0.2899, 0.3867, 0.0655], ["Y", 0.5704, 0.7828, 0.4283], ["Si", 0.1309, 0.4399, 0.3513], ["O", 0.9261, 0.5257, 0.9172], ["O", 0.0534, 0.8262, 0.6403], ["O", 0.9069, 0.6569, 0.5191], ["O", 0.596, 0.3035, 0.6199], ["Si", 0.6877, 0.2766, 0.7356], ["O", 0.249, 0.4245, 0.4362], ["O", 0.7578, 0.5116, 0.6431], ["Y", 0.0401, 0.6421, 0.7533], ["Y", 0.1824, 0.6751, 0.1065], ["O", 0.4901, 0.6067, 0.4669]]}, "structure_after_r2scan": {"lattice_angstrom": [[11.128, -0.076, 0.121], [-0.076, 11.274, 0.382], [0.121, 0.382, 11.736]], "sites_fractional": [["Si", 0.8294, 0.2809, 0.158], ["O", 0.4572, 0.8973, 0.7838], ["O", 0.2073, 0.2804, 0.0531], ["Si", 0.6607, 0.045, 0.8946], ["Y", 0.0727, 0.1719, 0.1852], ["O", 0.2591, 0.1075, 0.2218], ["O", 0.952, 0.2957, 0.08], ["Y", 0.551, 0.3815, 0.0817], ["O", 0.3829, 0.7942, 0.3563], ["O", 0.0475, 0.7274, 0.949], ["O", 0.7635, 0.6009, 0.3144], ["O", 0.815, 0.2588, 0.7087], ["O", 0.6452, 0.5448, 0.0215], ["O", 0.1976, 0.1326, 0.4492], ["Y", 0.8463, 0.025, 0.4074], ["Si", 0.0774, 0.159, 0.5198], ["Y", 0.4009, 0.5256, 0.3338], ["O", 0.1782, 0.5199, 0.8287], ["Si", 0.1984, 0.8217, 0.6427], ["Y", 0.3175, 0.2421, 0.3404], ["O", 0.9959, 0.4567, 0.4148], ["Si", 0.3325, 0.8912, 0.8583], ["Y", 0.412, 0.2827, 0.8237], ["Y", 0.4009, 0.0021, 0.608], ["O", 0.8335, 0.6915, 0.7306], ["O", 0.9361, 0.6372, 0.1347], ["O", 0.0192, 0.4778, 0.674], ["Y", 0.9083, 0.37, 0.5726], ["O", 0.1309, 0.3187, 0.286], ["O", 0.9794, 0.977, 0.7969], ["O", 0.8121, 0.7124, 0.9581], ["O", 0.1781, 0.5016, 0.0632], ["Y", 0.1659, 0.1066, 0.7744], ["Si", 0.4169, 0.7811, 0.2212], ["O", 0.5611, 0.6359, 0.7699], ["Y", 0.0769, 0.3855, 0.9388], ["O", 0.6253, 0.377, 0.8096], ["O", 0.3435, 0.1515, 0.7015], ["O", 0.1068, 0.8063, 0.2473], ["Y", 0.5608, 0.5189, 0.6223], ["Si", 0.9346, 0.6449, 0.9973], ["O", 0.8851, 0.8508, 0.3065], ["Si", 0.97, 0.9448, 0.6656], ["Y", 0.8802, 0.9109, 0.9584], ["Y", 0.7259, 0.5507, 0.8566], ["Y", 0.961, 0.6504, 0.3358], ["O", 0.1921, 0.2845, 0.8204], ["Si", 0.716, 0.4654, 0.3092], ["O", 0.6523, 0.973, 0.3402], ["O", 0.1448, 0.5692, 0.2816], ["Y", 0.2011, 0.4163, 0.659], ["Y", 0.7123, 0.6916, 0.1324], ["Si", 0.598, 0.2938, 0.4764], ["O", 0.5853, 0.468, 0.2525], ["Y", 0.6348, 0.8203, 0.7116], ["O", 0.2342, 0.6885, 0.6798], ["O", 0.9468, 0.1804, 0.4659], ["O", 0.0439, 0.0103, 0.32], ["O", 0.2394, 0.9101, 0.7436], ["O", 0.0717, 0.0406, 0.61], ["O", 0.3529, 0.8938, 0.1595], ["O", 0.3627, 0.387, 0.1904], ["O", 0.0935, 0.2635, 0.6066], ["O", 0.3815, 0.4507, 0.9718], ["O", 0.7048, 0.3919, 0.4377], ["O", 0.8146, 0.3928, 0.2385], ["O", 0.8482, 0.1529, 0.2343], ["O", 0.6373, 0.1649, 0.434], ["O", 0.9996, 0.9736, 0.1082], ["O", 0.391, 0.4526, 0.7109], ["Y", 0.2483, 0.947, 0.3426], ["O", 0.6876, 0.7051, 0.5615], ["O", 0.7102, 0.9289, 0.8359], ["Y", 0.6947, 0.049, 0.1358], ["Y", 0.3576, 0.5988, 0.8364], ["O", 0.4699, 0.3317, 0.4298], ["O", 0.2562, 0.8877, 0.5306], ["O", 0.4576, 0.238, 0.9942], ["O", 0.5606, 0.0178, 0.9962], ["O", 0.8534, 0.945, 0.5889], ["O", 0.5263, 0.1324, 0.2267], ["O", 0.3083, 0.7649, 0.9286], ["O", 0.551, 0.8985, 0.5622], ["O", 0.7812, 0.0845, 0.9608], ["O", 0.2896, 0.0105, 0.9194], ["O", 0.4233, 0.0589, 0.4157], ["Si", 0.0016, 0.9069, 0.2349], ["Y", 0.3845, 0.0782, 0.0736], ["O", 0.5609, 0.7657, 0.2253], ["O", 0.6113, 0.1474, 0.7979], ["O", 0.7578, 0.8763, 0.1028], ["O", 0.3612, 0.6569, 0.1808], ["Si", 0.8117, 0.6433, 0.603], ["O", 0.7064, 0.2652, 0.0925], ["Si", 0.5548, 0.0779, 0.3543], ["Si", 0.2834, 0.4023, 0.0739], ["Y", 0.5758, 0.7803, 0.4225], ["Si", 0.1247, 0.4408, 0.3523], ["O", 0.9306, 0.5271, 0.9216], ["O", 0.0503, 0.8206, 0.6529], ["O", 0.922, 0.6623, 0.5163], ["O", 0.5974, 0.2947, 0.6161], ["Si", 0.6775, 0.2686, 0.7381], ["O", 0.2434, 0.426, 0.4365], ["O", 0.7668, 0.5047, 0.6359], ["Y", 0.0392, 0.6378, 0.7608], ["Y", 0.1798, 0.6877, 0.1085], ["O", 0.4984, 0.5977, 0.4653]]}, "run_times": ["r²SCAN and HSE06 on the channel's crystal in our DFT code (8 atoms): 8 s on 16 vCPUs (Intel Xeon).", "melt, quench and vibrations of the glass with PET-MAD, 6 runs (108 atoms): 786 to 2,354 s each on 4 vCPUs (AMD EPYC, Intel Xeon).", "r²SCAN relaxation of the glass in our DFT code, 6 runs (108 atoms): 112 to 362 s each on 16 vCPUs (AMD EPYC, Intel Xeon).", "levels of the glass in our DFT code, once with HSE06 and twice with dielectric-dependent PBE0, 6 runs (108 atoms): 221 to 355 s each on 16 vCPUs (AMD EPYC, Intel Xeon).", "melt and quench of the insulator on the channel with PET-MAD, 10 runs (280 atoms): 1,145 to 2,139 s each on 16 vCPUs (AMD EPYC, Intel Xeon).", "r²SCAN relaxation of the stack in our DFT code, 10 runs (376 atoms): 181 to 586 s each on 16 vCPUs (AMD EPYC, Intel Xeon)."]}